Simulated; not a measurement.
{"formula": "In2AlF6", "space_group": "C2/m", "property": "relaxed structure and formation energy", "method": {"name": "r²SCAN", "program": "dft", "known_error": "On oxides and halides in our tests, it missed measured formation enthalpies by 0.07 eV per atom and volumes by 1% on average. Its competing phases and elements may have used any of our builds. Put on one zero, their energies agreed within 0.13 meV per atom in nine of ten, but about one magnetic run in fifty ended in another state."}, "notes": ["A learned potential took the relaxation's first steps, and DFT finished it. No distortion of lower symmetry was looked for, except any that an order of spins or orbitals brings, so the crystal may be unstable against one.", "The hull is built from a list of measured and predicted phases of these elements, in the same method. Most of those were relaxed by a learned potential and then loosely by DFT, which in a few left the potential's cell as it was.", "The states at the Fermi level are averaged over about 0.1 eV.", "A label such as F1 counts that element's sites, in the structure's order.", "The formation energy is relative to tetragonal In, fcc Al and F₂ molecules.", "Our list of phases has no other structure of this formula, so none was compared."], "caution": "Some of these results are doubtful; see the notes after them.", "values": {"formation_energy_eV_per_atom": -2.952, "energy_above_hull_meV_per_atom": 17, "cohesive_energy_eV_per_atom": 4.47, "band_gap_eV": 0.0, "states_at_fermi_level_per_eV_per_atom": 0.05, "unenhanced_sommerfeld_coefficient_mJ_per_K2_per_mol_of_atoms": 0.12, "density_g_per_cm3": 4.95, "volume_Å3_per_atom": 13.8, "magnetic_order": "none", "dimensions_of_bonding": 3, "is_polar": false, "nearest_neighbours_Å": {"Al–F": 1.79, "In–F": 2.11}, "neighbours": {"In": "5 F (1 at 2.11, 2 at 2.38 and 2 at 2.42 Å) and 2 In at 2.96 and 3.08 Å", "Al": "6 F (2 at 1.79 and 4 at 1.81 Å) [AlF₆ octahedron, angles 86 to 94°]", "F1": "1 Al at 1.79 Å and 1 In at 2.11 Å (Al–F–In 162°)", "F2": "1 Al at 1.81 Å and 2 In at 2.38 and 2.42 Å"}, "shortest_distances_of_other_pairs_Å": {"In–Al": 3.36}, "lowest_mixture_of_other_formulas": [{"formula": "InF2", "space_group": "C2/c", "share_of_atoms": 0.5, "formation_energy_eV_per_atom": -2.498, "structure_is_from": "Alexandria"}, {"formula": "AlF3", "space_group": "R-3c", "share_of_atoms": 0.444, "formation_energy_eV_per_atom": -3.87, "structure_is_from": "the Materials Project"}, {"formula": "In", "share_of_atoms": 0.056}], "energy_above_that_mixture_meV_per_atom": 17}, "structure": {"cell": {"a": 7.872, "b": 7.199, "c": 4.757, "beta": 112.81}, "sites": [["In", "4i", 0.3719, 0, 0.66], ["Al", "2a", 0, 0, 0], ["F", "4i", 0.1404, 0, 0.7802], ["F", "8j", 0.1515, 0.1711, 0.2526]], "relaxed_in": "r²SCAN", "before_relaxation": {"source": "a calculated one from the Alexandria database", "space_group": "C2/m", "cell": {"a": 8.007, "b": 7.365, "c": 4.907, "beta": 113.35}, "sites": [["In", "4i", 0.3693, 0, 0.6568], ["Al", "2a", 0, 0, 0], ["F", "4i", 0.1459, 0, 0.796], ["F", "8j", 0.1479, 0.17, 0.2545]]}}, "notes_on_the_results": {"notes": ["Through its 5 F, In shares edges with 2 In and 1 Al, and corners with 3 Al. Through its 6 F, Al shares edges with 2 In, and corners with 6 In.", "No moments survive from a start with parallel spins.", "In our runs, under 1% of the halogen-rich crystals that began from a measured structure were metals without moments. So the real crystal may distort, split its valences or take moments, and have a gap, though HSE06 seldom opened one in such a metal's own structure."]}, "run_times": {"relaxation_and_ground_state": ["The learned potential PET-MAD, first guess at the structure, which DFT may not use (9 atoms): 12 s on 4 vCPUs (Intel Xeon).", "r²SCAN single point, 3 runs (9 atoms): from 8 s (144 k-points, light settings) to 12 s (144 k-points, spin-polarised, light settings) on 4 vCPUs (AMD EPYC), summing to 29 s.", "r²SCAN single point (9 atoms, 704 k-points): 10 s on 16 vCPUs (AMD EPYC).", "r²SCAN relaxation (9 atoms, 320 k-points, 6 steps): 9 s on 16 vCPUs (AMD EPYC).", "r²SCAN single point with band energies (9 atoms, 392 k-points, bands at 496 k-points): 17 s on 16 vCPUs (AMD EPYC).", "Together these used 12 vCPU-minutes."]}}